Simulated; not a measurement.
{"formula": "Sc3BBi", "space_group": "Cmmm", "property": "magnetic ground state among collinear orders", "method": {"name": "r²SCAN", "program": "dft", "known_error": "On metals with no moment on V to Ni or in an f shell in our tests, it told rightly whether a magnet has a net moment or is an antiferromagnet in 4 of 7, gave moments to 7 of 18 that have no magnetic order, and made weak magnets' moments several times too large. Its competing phases and elements may have used any of our builds. Put on one zero, their energies agreed within 0.13 meV per atom in nine of ten, but about one magnetic run in fifty ended in another state."}, "notes": ["The moments are spins alone, and a site's is that within a sphere whose radius is about 0.4 of its atom's shortest bond.", "A label such as Sc2 counts that element's sites, in the structure's order.", "The values with spin–orbit coupling rest on a further run, with no atom moved and the spins started along c. All the others leave it out."], "caution": "Some of these results are doubtful; see the notes after them.", "values": {"magnetic_order": "ferromagnetic", "kind_of_order_is_decided_in_this_method": false, "net_moment_μB_per_formula_unit": 0.58, "magnetisation_T": 0.065, "site_moments_μB": {"Sc2": 0.07, "Sc3": 0.12}, "spin_polarisation_at_fermi_level_percent": -11, "with_spin_orbit": {"net_spin_moment_μB_per_formula_unit": 0.57}, "without_it_on_the_same_k_points": {"net_spin_moment_μB_per_formula_unit": 0.57}, "list_of_orders": [{"order": "parallel spins", "energy_meV_per_magnetic_atom": 0}, {"order": "no moments", "energy_meV_per_magnetic_atom": 10.8}]}, "structure": {"cell": {"a": 6.533, "b": 13.815, "c": 4.641}, "sites": [["Sc", "4e", 0.25, 0.25, 0], ["Sc", "4g", 0.2416, 0, 0], ["Sc", "4j", 0, 0.1296, 0.5], ["B", "4i", 0, 0.1268, 0], ["Bi", "4j", 0, 0.3631, 0.5]], "relaxed_in": "r²SCAN", "starting_structure": "a calculated one from the Alexandria database"}, "ground_state": {"method": "r²SCAN", "program": "dft", "energy_above_hull_meV_per_atom": 78}, "notes_on_the_results": {"notes": ["By their coarse meshes of k-points, the list's energies can be several meV off.", "The polarisation is averaged over about 0.1 eV, and is negative since it favours the minority spin.", "The magnetic order is undecided, since a rougher run with opposed spins, which are slight within the atomic spheres, ended near or below parallel spins and wasn't followed up. The values are for the lowest of the other states. DFT often gives a metal weak moments that the real one lacks, so this one's may not be real.", "No state is clearly lower than this one, of those found from seven collinear starts. The list's distances and energies, per magnetic atom, are from rougher runs with fewer k-points, on the structure relaxed from parallel spins. With the two compared states relaxed and with the full k-points, the best other state lies 7.3 meV per magnetic atom higher. One rougher run, whose opposed spins are slight within the atomic spheres, ended 1.1 meV per magnetic atom above parallel spins, and isn't counted among the other states. So parallel spins may lead by less or not at all. The atoms that count as magnetic here are 2/3 of the Sc."]}}